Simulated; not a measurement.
{"material": "amorphous SiO₂/largely crystalline HfO₂ with an oxide layer of 50% Ag and 50% Ba", "family": "dipole layers between amorphous silica and largely crystalline hafnia", "design": {"dopant": "Ag", "codopant": "Ba", "share": 50}, "added_cations_1e14_per_cm2": {"Ag": 3.63, "Ba": 3.63}, "method": "Learned potentials made this structure. NEP89 quenched the two films, and PET-MAD relaxed them, and then, with every mass set to 25 u, melted the middle of the stack at 5000 K, held it at 3200 K for 4.5 ps, cooled it to 1400 K in 9 ps and then to 100 K, and relaxed it. r²SCAN at 500 eV (PAW, Γ point, dipole correction) then relaxed it for up to 12 steps, towards 0.12 eV/Å. Atoms tagged 0 stayed where the potentials put them, and those tagged 2 moved as one body. The undoped stacks' and crystalline oxides' values were calculated beforehand in the DFT code, with the same PAW files. A threshold shift is the vacuum step of a blank, which is the same stack with a layer of HfO₂, less this stack's.", "check_against_measurements": "This method missed its check: for six elements, differences between mean shifts were 0.32 V off, where 0.25 was allowed and predicting no change gives 0.44. That supports a large change's direction, and not its size. The other quantities are unchecked. No measured shift was compared for Ag. No measured shift was compared for Ba.", "limits": "There is no silicon channel, gate metal or fixed charge, and the layer was put at the interface by hand. The potentials have no explicit long-range electrostatics. PET-MAD's energies favour large dipoles more than r²SCAN's do, so it probably exaggerates differences between layers. The slab's free faces can set its gap. The melt's height is fixed by an assumed volume for each oxide, which the added thickness mostly repeats.", "note": "This is one small glass. Its step scatters from glass to glass by 0.6 to 1.2 V, depending on the layer, so only the mean of many is a prediction. A state's shares are as the DFT code divides it among the atoms, and another division would give other shares.", "zero_of_the_shifts": "The blank only adds HfO₂ to HfO₂, which should shift nothing, yet its vacuum step lies 0.26 ± 0.05 V from that of the stack with no layer, for an unknown cause. So the zero of these shifts is unsure by about that much, and those from the blank were mostly more negative than the measured ones.", "threshold_shift_of_all_cells_V": {"mean": -1.157, "standard_error": 0.089, "cells": 121, "mean_from_the_stack_with_no_layer": -0.899}, "r2SCAN": {"vacuum_step_hafnia_less_silica_eV": 0.364, "slab_gap_eV": 2.736, "highest_filled_state_shares": {"O": 0.95, "Si": 0.0, "Hf": 0.05, "Ag": 0.0, "Ba": 0.0}, "lowest_empty_state_shares": {"O": 0.44, "Si": 0.05, "Hf": 0.03, "Ag": 0.37, "Ba": 0.1}, "threshold_shift_V": -2.205, "largest_force_left_eV_per_angstrom": 0.421, "dopants": {"Ag": {"effective_coordination_number": 2.35, "oxygen_bond_angstrom": 2.204, "share_of_its_oxygens_on_Si": 0.86, "share_of_its_oxygens_on_Hf": 0.29}, "Ba": {"effective_coordination_number": 5.36, "oxygen_bond_angstrom": 2.713, "share_of_its_oxygens_on_Si": 0.65, "share_of_its_oxygens_on_Hf": 0.65}}, "Si_O_Si_bridges": 41, "oxygens_on_one_Si": 14, "O_O_bonds": 0}, "structure_from_the_learned_potentials": {"cell_angstrom": [10.5, 10.5, 29.0], "elements": "O Si O Si O O Si Si O Si O Si O O O O Si O O O O Si Si O O O Si O O O O O Si O O O O Si O O O O Si O O Si Si Si O O O Si O O Si O O O O O O Si Si O O O O O Si Si Si Si O Hf O O Hf O O O Hf Hf O O O Hf O Hf O Hf O O Hf O O O O Hf O O O O O Hf Hf O O Hf Hf O O Hf Hf O Hf O O Hf O O O O O O O O Hf O Hf O Hf O O O O O O Hf O O O Hf Hf Hf O O O O Ag Ba Ba Ba Ag Ag Ag Ba O O", "tags": "00111000011111000101011110011001010101110110101111110011011000000000001111222222211212111121222212111111212122222222212111122221112212121111211111111111111111", "positions_angstrom": [[10.264, 2.8, 5.356], [2.263, 7.018, 6.9], [7.198, 5.866, 12.519], [6.849, 9.792, 12.384], [3.754, 7.558, 10.919], [3.798, 2.827, 8.145], [10.419, 5.594, 7.396], [8.931, 3.667, 5.864], [3.517, 6.931, 5.897], [4.886, 1.143, 13.95], [4.329, 1.088, 10.011], [3.676, 2.555, 9.722], [7.794, 3.973, 10.926], [6.156, 9.786, 10.87], [2.628, 7.058, 8.481], [5.298, 7.05, 7.721], [6.586, 6.3, 8.313], [6.278, 0.607, 13.184], [7.691, 7.498, 8.378], [8.783, 6.417, 10.478], [1.378, 5.684, 6.717], [9.448, 4.724, 15.533], [5.219, 2.052, 16.81], [9.305, 2.292, 9.768], [0.231, 0.118, 11.001], [4.754, 1.205, 6.204], [3.985, 2.627, 6.541], [6.829, 1.614, 9.985], [10.417, 0.598, 13.626], [5.816, 10.239, 8.174], [1.142, 0.468, 5.986], [3.616, 0.195, 13.682], [9.658, 3.0, 8.426], [5.267, 0.997, 15.563], [2.437, 2.69, 5.992], [2.193, 4.134, 12.682], [10.167, 6.987, 8.172], [7.425, 5.572, 10.974], [4.235, 3.84, 10.644], [6.727, 2.325, 17.273], [7.506, 3.908, 5.078], [1.271, 8.202, 10.418], [5.787, 0.375, 9.713], [3.308, 9.922, 7.296], [8.699, 1.793, 12.066], [5.055, 7.336, 6.134], [0.432, 9.491, 9.84], [9.038, 7.464, 9.222], [6.317, 5.821, 9.835], [8.473, 9.812, 12.238], [9.407, 8.949, 9.654], [2.68, 4.179, 11.166], [1.452, 8.335, 6.392], [1.031, 9.946, 8.392], [2.472, 7.11, 10.086], [2.152, 2.822, 10.311], [5.306, 8.948, 5.91], [2.035, 5.579, 10.56], [4.565, 2.68, 13.662], [5.923, 6.235, 5.268], [10.247, 4.506, 8.578], [1.723, 9.815, 6.971], [6.281, 4.722, 5.84], [6.855, 5.044, 7.329], [4.933, 3.802, 5.912], [8.547, 2.899, 7.247], [9.44, 5.187, 6.174], [0.447, 2.175, 7.841], [0.943, 2.064, 6.271], [4.836, 10.209, 6.868], [9.671, 0.427, 12.246], [8.027, 2.384, 10.728], [1.987, 2.821, 18.858], [0.601, 9.159, 18.682], [0.601, 6.289, 23.858], [0.596, 8.731, 23.92], [9.351, 2.343, 23.497], [2.347, 6.338, 21.9], [4.097, 6.288, 23.857], [2.348, 1.09, 21.916], [2.347, 7.584, 23.489], [3.902, 3.755, 18.75], [0.406, 4.771, 16.331], [9.347, 9.063, 22.107], [5.819, 4.774, 18.463], [5.85, 2.343, 23.497], [4.114, 10.328, 20.288], [5.793, 0.957, 19.746], [9.265, 5.286, 18.358], [2.426, 6.689, 19.629], [5.845, 6.342, 21.899], [2.498, 5.205, 18.162], [0.6, 4.925, 22.382], [2.348, 3.808, 22.1], [7.599, 8.731, 23.922], [0.598, 3.487, 23.916], [7.643, 10.345, 20.294], [9.348, 7.586, 23.49], [4.323, 3.401, 16.651], [4.301, 7.5, 19.301], [7.368, 7.566, 19.423], [5.337, 6.278, 14.758], [4.408, 1.445, 18.094], [9.337, 6.63, 19.79], [4.098, 10.177, 22.398], [7.407, 2.341, 19.78], [9.351, 6.338, 21.903], [0.577, 4.249, 18.325], [7.599, 10.179, 22.4], [5.85, 3.813, 22.102], [7.6, 1.045, 23.875], [2.349, 2.34, 23.498], [0.598, 10.177, 22.398], [9.352, 3.809, 22.098], [7.602, 4.925, 22.379], [0.602, 1.044, 23.874], [4.096, 8.729, 23.918], [7.715, 3.878, 18.424], [4.1, 1.043, 23.873], [4.245, 2.45, 20.232], [4.001, 5.173, 20.289], [7.214, 8.254, 16.229], [8.248, 4.08, 16.404], [5.849, 9.067, 22.11], [7.602, 3.488, 23.912], [5.849, 1.094, 21.916], [5.848, 7.585, 23.489], [9.674, 2.747, 18.592], [7.76, 8.98, 18.029], [9.555, 7.928, 18.192], [4.098, 4.924, 22.381], [2.347, 9.063, 22.107], [7.662, 5.157, 20.279], [9.349, 1.09, 21.917], [1.954, 7.842, 18.017], [7.596, 6.29, 23.853], [0.559, 0.2, 20.226], [9.135, 1.164, 19.778], [0.622, 5.255, 20.124], [6.158, 10.1, 18.24], [4.098, 3.486, 23.914], [7.095, 7.098, 14.617], [2.579, 1.084, 19.738], [5.801, 6.3, 19.818], [8.918, 6.116, 14.812], [2.054, 10.493, 18.15], [6.567, 8.48, 13.25], [0.648, 7.833, 20.208], [3.513, 9.273, 12.177], [3.065, 4.85, 15.157], [10.204, 4.927, 12.385], [4.033, 9.171, 17.18], [4.608, 6.746, 12.732], [1.874, 1.688, 13.206], [5.923, 4.161, 13.148], [8.646, 1.586, 15.456], [9.729, 3.641, 14.347], [9.267, 10.457, 18.1]]}, "structure_after_r2SCAN": {"cell_angstrom": [10.5, 10.5, 29.0], "elements": "O Si O Si O O Si Si O Si O Si O O O O Si O O O O Si Si O O O Si O O O O O Si O O O O Si O O O O Si O O Si Si Si O O O Si O O Si O O O O O O Si Si O O O O O Si Si Si Si O Hf O O Hf O O O Hf Hf O O O Hf O Hf O Hf O O Hf O O O O Hf O O O O O Hf Hf O O Hf Hf O O Hf Hf O Hf O O Hf O O O O O O O O Hf O Hf O Hf O O O O O O Hf O O O Hf Hf Hf O O O O Ag Ba Ba Ba Ag Ag Ag Ba O O", "tags": "00111000011111000101011110011001010101110110101111110011011000000000001111222222211212111121222212111111212122222222212111122221112212121111211111111111111111", "positions_angstrom": [[10.264, 2.8, 5.356], [2.263, 7.018, 6.9], [7.29, 5.949, 12.49], [6.811, 9.725, 12.3], [3.717, 7.466, 10.918], [3.798, 2.827, 8.145], [10.419, 5.594, 7.396], [8.931, 3.667, 5.864], [3.517, 6.931, 5.897], [4.898, 1.182, 13.744], [4.323, 1.076, 9.997], [3.647, 2.535, 9.718], [7.78, 3.935, 10.965], [6.178, 9.727, 10.766], [2.628, 7.058, 8.481], [5.298, 7.05, 7.721], [6.586, 6.3, 8.313], [6.259, 0.609, 12.973], [7.691, 7.498, 8.378], [8.827, 6.369, 10.442], [1.378, 5.684, 6.717], [9.11, 4.401, 15.358], [5.014, 1.666, 16.683], [9.299, 2.289, 9.759], [0.219, 0.059, 11.012], [4.754, 1.205, 6.204], [3.985, 2.627, 6.541], [6.816, 1.633, 9.939], [10.334, 0.455, 13.631], [5.816, 10.239, 8.174], [1.142, 0.468, 5.986], [3.564, 0.383, 13.346], [9.658, 3.0, 8.426], [5.314, 0.822, 15.318], [2.437, 2.69, 5.992], [2.038, 4.06, 12.621], [10.167, 6.987, 8.172], [7.467, 5.534, 10.966], [4.131, 3.833, 10.65], [6.4, 1.898, 17.509], [7.506, 3.908, 5.078], [1.24, 8.159, 10.405], [5.791, 0.386, 9.696], [3.308, 9.922, 7.296], [8.634, 1.621, 12.007], [5.055, 7.336, 6.134], [0.422, 9.467, 9.829], [9.037, 7.451, 9.217], [6.35, 5.8, 9.835], [8.45, 9.65, 12.237], [9.397, 8.942, 9.63], [2.545, 4.111, 11.111], [1.452, 8.335, 6.392], [1.031, 9.946, 8.392], [2.428, 7.058, 10.077], [2.092, 2.748, 10.242], [5.306, 8.948, 5.91], [1.939, 5.542, 10.526], [4.704, 2.761, 13.623], [5.923, 6.235, 5.268], [10.247, 4.506, 8.578], [1.723, 9.815, 6.971], [6.281, 4.722, 5.84], [6.855, 5.044, 7.329], [4.933, 3.802, 5.912], [8.547, 2.899, 7.247], [9.44, 5.187, 6.174], [0.447, 2.175, 7.841], [0.943, 2.064, 6.271], [4.836, 10.209, 6.868], [9.616, 0.312, 12.231], [8.029, 2.355, 10.729], [1.913, 2.558, 18.633], [0.496, 8.851, 18.373], [0.55, 6.003, 23.553], [0.544, 8.445, 23.615], [9.299, 2.057, 23.192], [2.295, 6.052, 21.594], [4.045, 6.002, 23.552], [2.296, 0.805, 21.61], [2.295, 7.298, 23.184], [3.795, 3.57, 18.495], [0.154, 4.282, 15.986], [9.296, 8.777, 21.802], [5.738, 4.574, 18.19], [5.798, 2.057, 23.192], [4.076, 10.076, 19.997], [5.754, 0.735, 19.398], [9.166, 4.976, 18.046], [2.304, 6.412, 19.33], [5.793, 6.056, 21.594], [2.365, 4.935, 17.804], [0.548, 4.639, 22.076], [2.296, 3.523, 21.795], [7.547, 8.445, 23.617], [0.547, 3.201, 23.611], [7.623, 10.034, 19.923], [9.296, 7.301, 23.185], [4.245, 3.077, 16.488], [4.191, 7.229, 18.986], [7.302, 7.293, 19.239], [5.211, 6.229, 14.71], [4.065, 0.877, 17.718], [9.264, 6.325, 19.492], [4.046, 9.891, 22.093], [7.459, 2.089, 19.713], [9.299, 6.053, 21.598], [0.474, 3.925, 18.015], [7.548, 9.893, 22.095], [5.798, 3.527, 21.797], [7.548, 0.759, 23.57], [2.297, 2.054, 23.193], [0.546, 9.891, 22.093], [9.3, 3.523, 21.793], [7.55, 4.639, 22.074], [0.55, 0.758, 23.569], [4.045, 8.443, 23.613], [7.594, 3.583, 18.313], [4.048, 0.757, 23.568], [4.285, 2.185, 19.797], [3.898, 4.935, 19.994], [7.138, 8.201, 16.072], [7.962, 3.63, 16.216], [5.798, 8.781, 21.805], [7.55, 3.202, 23.607], [5.797, 0.809, 21.61], [5.796, 7.299, 23.184], [9.589, 2.435, 18.274], [7.679, 8.801, 17.945], [9.43, 7.639, 17.925], [4.046, 4.639, 22.076], [2.296, 8.778, 21.802], [7.595, 4.882, 19.987], [9.297, 0.804, 21.612], [1.831, 7.52, 17.695], [7.545, 6.004, 23.548], [0.512, -0.115, 19.923], [9.128, 0.894, 19.516], [0.547, 4.961, 19.8], [5.996, 9.781, 17.982], [4.046, 3.2, 23.609], [6.98, 7.036, 14.534], [2.533, 0.747, 19.348], [5.705, 6.087, 19.537], [8.689, 5.951, 14.938], [1.884, 10.171, 17.789], [6.404, 8.463, 13.188], [0.576, 7.539, 19.912], [3.523, 9.252, 12.084], [3.091, 4.624, 15.022], [10.235, 5.413, 12.674], [3.942, 8.835, 16.87], [4.534, 6.665, 12.704], [1.671, 1.726, 13.177], [6.333, 4.085, 13.438], [8.515, 1.202, 15.433], [9.21, 3.607, 13.941], [9.205, 10.211, 17.795]]}, "run_times": ["melt and quench of 2 cells with the learned potential PET-MAD, 64 runs (158 atoms): 1,926 to 5,491 s each on 4 vCPUs (AMD EPYC, Intel Xeon).", "r²SCAN relaxation, 122 runs (158 atoms): 113 to 1,238 s each on 16 vCPUs (AMD EPYC, Intel Xeon).", "HSE06 single point, 3 runs (158 atoms): 436 to 869 s each on 16 vCPUs (AMD EPYC, Intel Xeon)."]}